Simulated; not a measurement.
{"formula": "YBi2", "space_group": "Pnma", "property": "relaxed structure and formation energy", "method": {"name": "r²SCAN+rVV10", "program": "dft"}, "notes": ["A learned potential took the relaxation's first steps, and DFT finished it. No distortion of lower symmetry was looked for, except any that an order of spins or orbitals brings, so the crystal may be unstable against one.", "The values with spin–orbit coupling rest on a further run, with no atom moved. All the others leave it out.", "The hull is built from a list of measured and predicted phases of these elements, in the same method. Most of those were relaxed by a learned potential and then loosely by DFT, which in a few left the potential's cell as it was.", "In our tests the cohesive energies of 22 transition metals missed by 0.4 eV per atom on average, and a compound carries its elements' errors in proportion.", "Without spin–orbit coupling, which lowers free atoms of Tl, Pb, Bi and Po, the cohesive energy is too high.", "The states at the Fermi level are averaged over about 0.1 eV.", "A label such as Bi1 counts that element's sites, in the structure's order.", "The formation energy is relative to hcp Y (ferromagnetic in r²SCAN+rVV10, unlike the real metal; the moments lower that metal by about 40 meV per Y atom) and rhombohedral Bi.", "Our list of phases has no other structure of this formula, so none was compared."], "structure": {"cell": {"a": 7.748, "b": 4.279, "c": 10.809}, "sites": [["Y", "4c", 0.219, 0.25, 0.1499], ["Bi", "4c", 0.0909, 0.25, 0.8262], ["Bi", "4c", 0.1332, 0.25, 0.4463]], "relaxed_in": "r²SCAN+rVV10", "before_relaxation": {"source": "a calculated one from the Alexandria database", "space_group": "Pnma", "cell": {"a": 7.84, "b": 4.325, "c": 10.881}, "sites": [["Y", "4c", 0.2189, 0.25, 0.1496], ["Bi", "4c", 0.0888, 0.25, 0.8252], ["Bi", "4c", 0.1338, 0.25, 0.4457]]}}, "values": {"formation_energy_eV_per_atom": -0.681, "energy_above_hull_meV_per_atom": 80, "cohesive_energy_eV_per_atom": 3.83, "band_gap_eV": 0.0, "states_at_fermi_level_per_eV_per_atom": 0.53, "unenhanced_sommerfeld_coefficient_mJ_per_K2_per_mol_of_atoms": 1.24, "density_g_per_cm3": 9.4, "volume_Å3_per_atom": 29.86, "magnetic_order": "none", "formation_energy_with_spin_orbit_eV_per_atom": -0.68, "band_gap_with_spin_orbit_eV": 0.0, "states_at_fermi_level_with_spin_orbit_per_eV_per_atom": 0.47, "dimensions_of_bonding": 3, "is_polar": false, "nearest_neighbours_Å": {"Bi–Bi": 3.19, "Y–Bi": 3.22}, "neighbours": {"Y": "9 Bi at 3.22 to 3.64 Å", "Bi1": "5 Y (2 at 3.22, 2 at 3.23 and 1 at 3.64 Å) and 2 Bi at 3.29 Å", "Bi2": "4 Bi (2 at 3.19 and 2 at 3.29 Å) and 4 Y (1 at 3.27, 2 at 3.28 and 1 at 3.37 Å)"}, "lowest_mixture_of_other_formulas": [{"formula": "YBi", "space_group": "Fm-3m", "share_of_atoms": 0.667, "formation_energy_eV_per_atom": -1.141, "structure_is_from": "the Materials Project"}, {"formula": "Bi", "share_of_atoms": 0.333}], "energy_above_that_mixture_meV_per_atom": 80}, "notes_on_the_results": {"notes": ["The relaxed crystal is itself among the listed phases, one from Alexandria.", "No lower state came from starting with parallel or opposed spins."], "on_the_method": {"known_error": "On compounds with a large volume per atom in our tests, it missed measured formation enthalpies by 0.06 eV per atom and volumes by 1.7% on average. Its competing phases and elements may have used any of our builds. Put on one zero, their energies agreed within 0.13 meV per atom in nine of ten, but about one magnetic run in fifty ended in another state."}}, "run_times": {"relaxation_and_ground_state": ["The learned potential PET-MAD, first guess at the structure, which DFT may not use (12 atoms): 16 s on 4 vCPUs (AMD EPYC).", "r²SCAN+rVV10 single point, 2 runs (12 atoms): 13 s (96 k-points, light settings) and 19 s (36 k-points, spin-polarised) on 4 vCPUs (AMD EPYC).", "r²SCAN+rVV10 single point, 9 runs: from 8 s (12 atoms, 96 k-points, spin-polarised, light settings) to 29 s (24 atoms, 48 k-points, spin-polarised, light settings) on 16 vCPUs (AMD EPYC), summing to 2.1 min.", "r²SCAN+rVV10 relaxation (12 atoms, 120 k-points, 6 steps): 16 s on 16 vCPUs (AMD EPYC).", "r²SCAN+rVV10 single point with band energies (12 atoms, 120 k-points, bands at 147 k-points): 19 s on 16 vCPUs (AMD EPYC).", "r²SCAN+rVV10 single point with density of states (12 atoms, 72 k-points, 576-point k-mesh for the density of states): 18 s on 16 vCPUs (AMD EPYC).", "r²SCAN+rVV10+SOC single point with density of states (12 atoms, 72 k-points, 576-point k-mesh for the density of states): 46 s on 16 vCPUs (AMD EPYC).", "Together these used 63 vCPU-minutes."]}}